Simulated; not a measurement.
{"formula": "NaCaBr3", "space_group": "R-3", "property": "Bader charges", "method": {"name": "r²SCAN+rVV10, with Bader's analysis of the density", "program": "our DFT code", "known_error": "In our tests on over 100 crystals, our DFT code's and VASP's mean charges of an element differed by 0.01 e in the median, and by about 0.3 e at most, in perchlorates, where our DFT code's match a calculation with all the electrons."}, "notes": ["A Bader charge is not an oxidation state: in a salt it's usually smaller, and in an alloy it also counts how the atoms share the space.", "Our own script averages the atoms' charges, and gives any maximum of the density on a bond between two like atoms of a non-metal or metalloid to those atoms.", "The remaining notes are on the crystal's structure and ground state.", "The gap of a halide in r²SCAN+rVV10 is typically 25 to 35% too narrow, by our tests."], "structure": {"cell": {"a": 7.301, "c": 19.821}, "sites": [["Na", "6c", 0, 0, 0.1486], ["Ca", "6c", 0, 0, 0.3434], ["Br", "18f", 0.0105, 0.314, 0.2505]], "relaxed_in": "r²SCAN+rVV10", "starting_structure": "a calculated one, made by putting other elements into a structure from the Materials Project or the Crystallography Open Database and relaxing it with the learned potential PET-OMat"}, "values": {"mean_charges_e": {"Na": 0.88, "Ca": 1.56, "Br": -0.81}, "mean_basin_volumes_Å3": {"Na": 9.8, "Ca": 13.7, "Br": 42.4}}, "ground_state": {"method": "r²SCAN+rVV10", "program": "our DFT code", "energy_above_hull_meV_per_atom": 6, "magnetic_order": "none"}, "run_times": {"this_property": ["Our DFT code, r²SCAN+rVV10 single point with Bader charges (10 atoms, 5×5×5 k-mesh): 29 s on 4 vCPUs (Intel Xeon)."]}}